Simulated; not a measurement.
{"formula": "Fe3Ga", "space_group": "Fm-3m", "property": "the elastic constants, and the bulk, shear and Young's moduli", "method": {"name": "small strains, starting from the crystal as relaxed in vdW-DF-cx", "program": "VASP 6.6.1", "run_in": "vdW-DF-cx", "as_run": ["VASP strained the relaxed crystal, in vdW-DF-cx."], "in_general": "The cell is strained slightly along each independent direction, its atoms are relaxed, and the elastic constants are read from the stresses, in the ground state's own method and magnetic order. The moduli are Hill's means for a dense polycrystal at 0 K. They say how a perfect crystal gives at first, and nothing of when it yields or breaks. Our DFT code, VASP or ABINIT gives the forces and stresses, and our own scripts fit the constants to them. Outside our DFT code they also relax the atoms, and they correct VASP's stress for its cutoff.", "caveats": ["Fe–Ga crystals of this composition are usually body-centred cubic, and only partly ordered. This is their fully ordered form, in Fm-3m, with the same cubic axes."]}, "notes": ["VASP strained the relaxed crystal, in vdW-DF-cx."], "caution": "Some of these results are doubtful; see the notes after them.", "values": {"bulk_modulus_in_GPa": 197, "shear_modulus_in_GPa": 67, "Young's_modulus_in_GPa": 181}, "structure": {"cell": {"a": 5.681}, "sites": [["Fe", "4a", 0, 0, 0], ["Fe", "8c", 0.25, 0.25, 0.25], ["Ga", "4b", 0.5, 0.5, 0.5]], "relaxed_in": "vdW-DF-cx", "starting_structure": "a calculated one from the Materials Project"}, "notes_on_the_results": {"notes": ["Elastic constants in GPa (atoms relaxed under strains of about 2%): C₁₁ = 221, C₁₂ = 185, C₄₄ = 149.", "A polycrystal, by Hill's mean: bulk modulus 197 GPa, shear modulus 67.3 GPa, Young's modulus 181 GPa, Poisson's ratio 0.35. The crystal is so anisotropic that the mean is only a rough guide, since Reuss's and Voigt's bounds put the shear modulus between 37.9 and 96.6 GPa."]}, "run_times": {"this_calculation": ["The learned potential PET-OMat, finite-difference Hessian to precondition DFT's relaxation, 3 runs (4 atoms): 1 to 11 s each on 4 vCPUs (AMD EPYC), summing to 22 s.", "VASP, vdW-DF-cx relaxation in a fixed cell for the elastic constants, 3 runs (4 atoms, 18×18×18 k-mesh, spin-polarised): from 2.5 min (1 step) to 23 min (3 steps) on 16 vCPUs, summing to 43 min.", "Together these used 12 vCPU-hours."]}}